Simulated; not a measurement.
{"formula": "NiGa2S4", "space_group": "C2", "property": "orbital make-up of the electronic states", "method": {"name": "r²SCAN, with Löwdin's projections of the states", "program": "our DFT code", "known_error": "In our tests on 61 crystals, our DFT code and VASP agreed within 0.05 eV on a centre and 1 point on a share nine times in ten, but another choice of orbitals often changes a share by 10 to 60% of itself, and typically moves a centre by 0.1 eV, or by 0.3 for an early metal's d and 0.7 for a metal's p."}, "notes": ["Our DFT code projects the states on free atoms' orbitals, made orthogonal by Löwdin's method, and our own script averages over energy, so counts and shares are approximate.", "A shell's centre is the mean energy of the middle 80% of its filled states, over all its element's atoms, and its marks are the means around their 10% and 90% points. Its count includes its share of the bonds, so a formally empty shell has one too.", "Energies are from the valence-band top, and states are counted down to −12 eV, or −17 for Ga 4s, Ga 4p and S 3p. A shell may have gaps between its marks, so its centre is a mean and needn't be a level. Weight in a distant band can pull a mark far out, and the centre too.", "The shares of the highest filled and the lowest empty state are means over any states that are degenerate with them. Those within 0.3 eV can differ, since a flatter band nearby can outweigh that state.", "The rest of the states lies in shells that aren't named, such as most elements' outer s, or in no orbital, as between the atoms. Most metals' empty p shells aren't projected on, so their neighbours' counts and shares take in part of that weight.", "The remaining notes are on the crystal's structure and ground state.", "r²SCAN can choose the wrong magnetic order, or give one to a crystal that really has none."], "caution": "The crystal's structure or ground state is in some doubt; see the notes after the results.", "values": {"filled_shells": {"Ni 3d": {"electrons_per_atom": 8.4, "centre_eV": -2.64, "lower_mark_eV": -4.5, "upper_mark_eV": -0.9}, "Ga 4s": {"electrons_per_atom": 1.0, "centre_eV": -8.01, "lower_mark_eV": -13.9, "upper_mark_eV": -4.5}, "Ga 4p": {"electrons_per_atom": 1.7, "centre_eV": null, "lower_mark_eV": null, "upper_mark_eV": -2.1}, "S 3p": {"electrons_per_atom": 4.6, "centre_eV": -3.08, "lower_mark_eV": -5.9, "upper_mark_eV": -0.9}}, "shares_within_0.3_eV_of_the_valence_band_top_percent": {"S 3p": 60, "Ni 3d": 35, "Ga 4p": 1, "the rest": 4}, "shares_within_0.3_eV_of_the_conduction_band_bottom_percent": {"Ni 3d": 65, "S 3p": 26, "Ga 4p": 3, "Ga 4s": 1, "the rest": 5}, "shares_of_the_highest_filled_state_percent": {"S 3p": 65, "Ni 3d": 31, "the rest": 3}, "shares_of_the_lowest_empty_state_percent": {"Ni 3d": 72, "S 3p": 16, "Ga 4p": 5, "Ga 4s": 2, "the rest": 6}}, "structure": {"cell": {"a": 11.818, "b": 5.039, "c": 5.245, "beta": 113.43}, "sites": [["Ni", "2a", 0, 0, 0], ["Ga", "4c", 0.249, 0.4702, 0.2469], ["S", "4c", 0.1201, 0.7153, 0.8764], ["S", "4c", 0.1235, 0.2181, 0.3874]], "relaxed_in": "r²SCAN", "starting_structure": "a calculated one from the Alexandria database"}, "ground_state": {"method": "r²SCAN", "program": "our DFT code", "energy_above_hull_meV_per_atom": 53, "magnetic_order": "antiferromagnetic"}, "notes_on_the_results": {"notes": ["Part of Ga 4p lies far down, among the s bands, which pull its lower mark down to −13.3 eV, and can pull its centre too, which comes out at −6.58 eV, so neither is given as a value.", "The remaining notes are on the crystal's structure and ground state.", "The crystal's relaxation began in space group I-42m with 7 atoms in the primitive cell, and didn't keep that symmetry.", "The crystal lies 53 meV per atom above another structure of this formula, one from the Materials Project in space group P-3m1.", "Without a U, the gap in r²SCAN of a compound with moments on an open d shell can be several times too narrow."]}, "run_times": {"this_property": ["Our DFT code, r²SCAN single point with density of states (14 atoms, 120 k-points, 720-point k-mesh for the density of states, spin-polarised): 2.3 min on 16 vCPUs (Intel Xeon)."]}}